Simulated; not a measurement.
{"material": "amorphous Al₇₈Si₂₂ oxide", "family": "amorphous high-κ oxides", "design": {"base": "Al", "second": "Si", "second_percent": 22, "third": null, "third_percent": 0, "fourth": null, "fourth_percent": 0, "nitrogen": 0}, "nominal_atomic_percent": {"Al": 29.89, "O": 61.69, "Si": 8.43}, "method": "One cell of this glass, which learned potentials quenched from the melt and DFT then relaxed. One cell's values scatter about the glass's. Springs kept the hot anions from pairing. So fast a quench leaves more disorder than a real glass has, and the composition may really crystallise or unmix. VASP then calculated the cells in r²SCAN+rVV10 at one k-point, without spin. A cell counts as relaxed if no force is over 0.15 eV/Å. A learned potential proposes how the ions follow a strain or a field, and directions in which it slides are pinned. That can leave one cell's modulus a fifth too high. The moduli are Voigt's averages, an upper bound. Neighbours are counted within 1.32 times the cation's usual distance to its three nearest anions, and their means are over the cations. The mean bond length averages each kind of bond's median. The formation energy is from the elements' crystals and molecules, whose runs had their own cutoff and k-meshes, with no correction. The electrons' responses are plain r²SCAN's. The spectrum is of independent electrons on a finer mesh, with the empty bands raised by HSE06's shift. Tauc's line is fitted where α is 30,000 to 200,000 per cm, and no gap is given where it ends well below the cells' lowest transitions. The index is at 633 nm, from ε∞ in a finite field, with that spectrum's dispersion.", "check_against_measurements": {"summary": "Against measurements on dense films and bulk glasses of oxides and oxynitrides, this method's mean error, and its root-mean-square error in a change, were: density 1% low and 5% (45 cases); Young's modulus 18% low and 21% (29 cases); index 1% high and 3% (34 cases); dielectric constant κ 3% low and 37% (76 cases); Tauc gap 13% low and 23% (31 cases, and 1 with no value). Over amorphous materials of all sorts, they were 1% high and 2% for 50 bond lengths, and 1% high and 13% for 53 coordination numbers. No formation energy or thermal conductivity was compared.", "properties": {"density": {"bar": "met", "least_change_taken_as_resolved": "12%"}, "Young's modulus": {"bar": "missed, with an error in a change of 21% (23% among films), against a bar of 11% and 64% for predicting no change", "least_change_taken_as_resolved": "26%"}, "refractive index": {"bar": "missed, with an error in a change of 4.1% among films, against a bar of 3.5% and 19% for predicting no change", "least_change_taken_as_resolved": "7%"}, "dielectric constant κ": {"bar": "missed, with an error in a change of 37% (45% among films), against a bar of 15% and 90% for predicting no change", "least_change_taken_as_resolved": "57%"}, "Tauc gap": {"bar": "missed, with an error in a change of 23%, against a bar of 9% and 39% for predicting no change", "least_change_taken_as_resolved": "26%"}, "mean bond length": {"bar": "missed, with an error in a change of 2.7% among films, against a bar of 2% and 22% for predicting no change", "least_change_taken_as_resolved": "4%"}, "mean coordination number": {"bar": "missed, with an error in a change of 13% (15% among films), against a bar of 10% and 69% for predicting no change", "least_change_taken_as_resolved": "17%"}}}, "atoms_in_the_cell": {"Al": 30, "O": 63, "Si": 9}, "density_g_per_cm3": 2.954, "youngs_modulus_gpa": 112.66, "mean_coordination": 4.462, "mean_bond_length_angstrom": 1.774, "formation_energy_ev_per_atom": -3.124, "static_dielectric_constant": 8.173, "refractive_index": 1.627, "tauc_gap_ev": 5.844, "bulk_modulus_gpa": 90.408, "shear_modulus_gpa": 43.588, "electronic_dielectric_constant": 2.611, "hse06_gap_between_levels_at_gamma_ev": 5.715, "failures": [], "structure_from_the_learned_potential": {"cubic_cell_side_angstrom": 10.53, "positions_angstrom": {"Al": [[2.538, 5.137, 2.464], [9.81, 9.806, 7.903], [6.541, 2.739, 7.344], [3.317, 1.19, 8.135], [8.273, 6.241, 0.071], [3.719, 3.204, 10.46], [2.258, 8.954, 9.338], [5.953, 7.762, 5.084], [4.366, 8.553, 7.131], [10.31, 7.163, 8.473], [9.834, 0.256, 4.797], [5.151, 3.232, 2.012], [4.804, 0.43, 0.212], [7.639, 6.151, 7.446], [5.631, 7.209, 9.468], [4.947, 5.47, 6.893], [8.935, 8.085, 5.749], [0.65, 6.865, 0.914], [8.272, 0.454, 0.129], [3.593, 8.256, 1.117], [5.238, 0.488, 6.238], [10.336, 0.562, 2.035], [6.788, 10.047, 8.639], [1.989, 9.733, 3.113], [1.256, 4.005, 10.471], [4.653, 0.251, 3.129], [2.887, 5.835, 8.364], [7.492, 4.572, 2.454], [8.749, 7.07, 2.983], [3.458, 3.312, 5.983]], "O": [[6.439, 0.023, 10.295], [6.237, 10.039, 2.805], [1.926, 8.264, 4.061], [3.6, 6.569, 2.152], [8.255, 8.58, 3.882], [8.711, 10.186, 1.706], [6.605, 3.053, 3.094], [0.227, 10.114, 3.472], [4.673, 2.269, 6.992], [4.734, 7.036, 6.154], [1.924, 2.394, 0.22], [0.578, 8.758, 8.664], [7.206, 2.666, 5.722], [9.213, 5.514, 7.802], [5.758, 8.611, 8.366], [2.776, 4.479, 9.637], [7.247, 6.552, 9.218], [5.803, 5.092, 2.146], [2.23, 2.191, 7.153], [2.69, 0.697, 3.813], [7.881, 7.104, 1.477], [10.18, 1.013, 0.215], [0.525, 1.485, 5.281], [7.924, 4.532, 0.629], [8.506, 10.097, 9.092], [2.396, 3.151, 4.575], [6.513, 4.79, 7.114], [10.46, 3.845, 9.423], [7.395, 7.158, 5.944], [3.825, 9.498, 10.35], [2.006, 7.833, 0.313], [3.5, 3.803, 1.756], [7.8, 2.034, 0.723], [8.361, 0.673, 4.01], [8.475, 5.433, 3.496], [0.542, 2.071, 2.766], [5.244, 7.422, 0.684], [5.799, 7.332, 3.439], [6.55, 0.734, 7.416], [1.464, 10.452, 1.348], [10.402, 0.978, 7.753], [1.98, 0.288, 9.237], [10.191, 7.11, 5.02], [3.676, 9.386, 2.473], [7.353, 3.028, 8.846], [3.03, 7.811, 8.174], [4.158, 1.681, 9.605], [9.517, 9.736, 6.105], [1.231, 5.21, 1.202], [5.411, 9.336, 5.656], [4.909, 3.884, 4.958], [1.05, 5.865, 8.116], [9.04, 7.948, 7.58], [9.944, 6.719, 10.194], [3.318, 4.804, 6.919], [0.101, 3.543, 6.804], [4.675, 5.996, 8.668], [5.568, 3.425, 0.254], [3.837, 10.311, 7.24], [1.638, 5.653, 3.843], [4.678, 1.416, 1.742], [10.528, 7.286, 2.503], [5.245, 1.292, 4.568]], "Si": [[0.893, 7.058, 3.987], [7.783, 10.004, 3.095], [5.256, 6.597, 2.162], [1.27, 0.907, 0.037], [1.596, 1.925, 3.976], [10.477, 4.577, 8.008], [7.185, 3.216, 10.398], [0.633, 2.019, 6.864], [6.065, 2.774, 4.641]]}}, "structure_relaxed_by_dft": {"cubic_cell_side_angstrom": 10.518, "positions_angstrom": {"Al": [[2.531, 5.122, 2.474], [9.799, 9.792, 7.895], [6.533, 2.736, 7.338], [3.316, 1.19, 8.119], [8.26, 6.239, 0.072], [3.713, 3.196, 10.451], [2.253, 8.942, 9.322], [5.947, 7.75, 5.075], [4.357, 8.542, 7.118], [10.291, 7.153, 8.464], [9.817, 0.259, 4.791], [5.145, 3.228, 2.013], [4.794, 0.429, 0.21], [7.628, 6.14, 7.441], [5.625, 7.202, 9.459], [4.937, 5.462, 6.889], [8.919, 8.078, 5.751], [0.647, 6.857, 0.917], [8.27, 0.457, 0.128], [3.584, 8.246, 1.113], [5.237, 0.485, 6.226], [10.322, 0.563, 2.033], [6.785, 10.033, 8.628], [1.986, 9.719, 3.104], [1.25, 3.996, 10.468], [4.638, 0.254, 3.125], [2.88, 5.833, 8.362], [7.491, 4.566, 2.461], [8.738, 7.07, 2.974], [3.457, 3.311, 5.974]], "O": [[6.432, 0.034, 10.281], [6.222, 10.033, 2.796], [1.931, 8.259, 4.064], [3.588, 6.557, 2.146], [8.242, 8.571, 3.886], [8.702, 10.168, 1.701], [6.607, 3.044, 3.087], [0.227, 10.106, 3.472], [4.67, 2.268, 6.984], [4.731, 7.025, 6.146], [1.926, 2.388, 0.221], [0.573, 8.749, 8.658], [7.207, 2.663, 5.719], [9.205, 5.515, 7.801], [5.751, 8.601, 8.355], [2.768, 4.478, 9.631], [7.236, 6.538, 9.208], [5.799, 5.076, 2.149], [2.23, 2.193, 7.141], [2.694, 0.698, 3.804], [7.867, 7.114, 1.472], [10.167, 1.008, 0.212], [0.531, 1.478, 5.272], [7.911, 4.538, 0.63], [8.5, 10.089, 9.084], [2.401, 3.153, 4.566], [6.501, 4.777, 7.113], [10.452, 3.829, 9.405], [7.385, 7.14, 5.938], [3.82, 9.483, 10.333], [2.001, 7.819, 0.312], [3.493, 3.799, 1.754], [7.805, 2.036, 0.73], [8.348, 0.681, 3.998], [8.49, 5.432, 3.484], [0.543, 2.073, 2.755], [5.235, 7.41, 0.681], [5.792, 7.318, 3.435], [6.545, 0.732, 7.408], [1.463, 10.429, 1.345], [10.396, 0.974, 7.744], [1.984, 0.283, 9.218], [10.187, 7.112, 5.041], [3.672, 9.376, 2.467], [7.358, 3.025, 8.833], [3.021, 7.801, 8.156], [4.152, 1.678, 9.592], [9.492, 9.734, 6.101], [1.22, 5.203, 1.211], [5.416, 9.325, 5.644], [4.91, 3.884, 4.946], [1.05, 5.861, 8.11], [9.016, 7.945, 7.58], [9.929, 6.711, 10.188], [3.31, 4.798, 6.915], [0.09, 3.54, 6.782], [4.669, 5.991, 8.658], [5.563, 3.419, 0.252], [3.835, 10.3, 7.221], [1.635, 5.643, 3.853], [4.67, 1.419, 1.737], [10.517, 7.285, 2.509], [5.239, 1.29, 4.563]], "Si": [[0.892, 7.052, 3.997], [7.768, 9.992, 3.088], [5.248, 6.583, 2.158], [1.272, 0.899, 0.031], [1.597, 1.928, 3.967], [10.466, 4.571, 7.992], [7.182, 3.213, 10.386], [0.633, 2.018, 6.851], [6.067, 2.77, 4.634]]}}, "run_times": ["melt and quench on the learned potential PET-MAD-S 1.6, 6 runs (99 to 102 atoms): 2,827 to 8,168 s each on 4 vCPUs (AMD EPYC, Intel Xeon).", "r²SCAN+rVV10 relaxation in VASP, 6 runs (99 to 102 atoms): 148 to 324 s each on 16 vCPUs (AMD EPYC, Intel Xeon).", "r²SCAN response to a field in VASP, 4 runs (99 to 102 atoms): 338 to 561 s each on 16 vCPUs (Intel Xeon).", "r²SCAN+rVV10 force constants in VASP, 4 runs (99 to 102 atoms): 400 to 535 s each on 16 vCPUs (AMD EPYC, Intel Xeon).", "r²SCAN+rVV10 elastic constants in VASP, with no result: 936 s on 16 vCPUs (AMD EPYC).", "HSE06 levels in VASP, 4 runs (99 to 102 atoms): 76 to 144 s each on 16 vCPUs (AMD EPYC, Intel Xeon).", "r²SCAN optical spectrum in VASP, 4 runs (99 to 102 atoms): 220 to 470 s each on 16 vCPUs (AMD EPYC, Intel Xeon).", "r²SCAN+rVV10 elastic constants in VASP, 5 runs (99 to 102 atoms): 489 to 933 s each on 16 vCPUs (AMD EPYC, Intel Xeon)."]}